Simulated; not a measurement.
{"formula": "Y2Cu3Ga4Al", "space_group": "P-4m2", "property": "electric field gradients and quadrupole couplings", "method": {"name": "r²SCAN", "program": "dft", "known_error": "In our tests on 74 crystals, 83 quadrupole couplings of various elements lay typically 10% from the measured ones, and within 25% four times in five, though small ones can be far off."}, "caution": "Some of these results are doubtful; see the notes after them.", "structure": {"cell": {"a": 4.045, "c": 10.488}, "sites": [["Y", "2g", 0, 0.5, 0.256], ["Cu", "1a", 0, 0, 0], ["Cu", "2g", 0, 0.5, 0.6316], ["Ga", "1c", 0.5, 0.5, 0.5], ["Ga", "1d", 0, 0, 0.5], ["Ga", "2g", 0, 0.5, 0.8553], ["Al", "1b", 0.5, 0.5, 0]], "relaxed_in": "r²SCAN", "starting_structure": "a calculated one from the Alexandria database"}, "values": {"sites": null}, "ground_state": {"method": "r²SCAN", "program": "dft", "energy_above_hull_meV_per_atom": 16, "magnetic_order": "none"}, "notes_on_the_results": {"notes": ["The gradients are for atoms at rest. Vzz is the tensor's principal value of largest size, in 10²¹ V/m², and η its asymmetry. C_Q is the size of eQVzz/h, for ⁶³Cu, which has spin 3/2 and Q = −220 mb (Stone, IAEA, INDC(NDS)-0833, 2021). A site's number counts its element's sites in the structure's order. None is given as a value, since a gradient at Cu didn't settle.", "At Cu1, Vzz = −1.10 along c and η = 0, so ⁶³Cu has C_Q = 5.84 MHz and its NQR line at 2.92 MHz.", "The gradient at Cu2 didn't settle, since its Vzz of about +0.07 changes by 0.07 on a coarser mesh of k-points.", "By Löwdin's projections, Cu1's d orbitals hold 9.69 electrons, and dxy + dx²−y² − (dxz + dyz)/2 − dz² is +0.01, with z along the axis of Vzz. These counts move charge from anions to cations, so they compare only between sites with like neighbours, and to about 0.03 electron. A positive imbalance makes Vzz more positive, but uneven p orbitals, which aren't counted, often outweigh it.", "Vzz at other sites: Y +4.52, Ga1 −4.67, Ga2 −4.23, Ga3 +0.75, Al −0.97.", "At another element's site that isn't called unsure, a coarser mesh of k-points may change the gradient by up to a quarter, or by 0.04 × 10²¹ V/m² where it is small."]}, "run_times": {"this_property": ["r²SCAN single point with electric field gradients (10 atoms, 2,250 k-points): 39 s on 16 vCPUs (AMD EPYC).", "r²SCAN single point with electric field gradients (10 atoms, 1,024 k-points): 64 s on 4 vCPUs (AMD EPYC).", "r²SCAN single point (10 atoms, 486 k-points): 29 s on 4 vCPUs (AMD EPYC).", "Together these used 17 vCPU-minutes."]}}